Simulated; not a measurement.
{"formula": "Li2MoO4", "space_group": "R-3", "property": "Bader charges", "method": {"name": "r²SCAN, with Bader's analysis of the density", "program": "our DFT code", "known_error": "In our tests on over 100 crystals, our DFT code's and VASP's mean charges of an element differed by 0.01 e in the median, and by about 0.3 e at most, in perchlorates, where our DFT code's match a calculation with all the electrons."}, "notes": ["A Bader charge is not an oxidation state: in a salt it's usually smaller, and in an alloy it also counts how the atoms share the space.", "Our own script averages the atoms' charges, and gives any maximum of the density on a bond between two like atoms of a non-metal or metalloid to those atoms.", "The remaining notes are on the crystal's structure and ground state.", "In a wide-gap oxide of Ti, V, Nb, Ta, Mo or W, the gap in r²SCAN is typically 0 to 15% below the measured edge of absorption, by our tests."], "structure": {"cell": {"a": 14.309, "c": 9.535}, "sites": [["Li", "18f", 0.0191, 0.2116, 0.4138], ["Li", "18f", 0.0231, 0.2139, 0.0849], ["Mo", "18f", 0.0194, 0.215, 0.7493], ["O", "18f", 0.0014, 0.3282, 0.7482], ["O", "18f", 0.0876, 0.2138, 0.5952], ["O", "18f", 0.0896, 0.2152, 0.9028], ["O", "18f", 0.0985, 0.2086, 0.2498]], "relaxed_in": "r²SCAN", "starting_structure": "a measured one from the Crystallography Open Database"}, "values": {"mean_charges_e": {"Li": 0.9, "Mo": 2.73, "O": -1.14}, "mean_basin_volumes_Å3": {"Li": 3.1, "Mo": 11.0, "O": 18.3}}, "ground_state": {"method": "r²SCAN", "program": "our DFT code", "energy_above_hull_meV_per_atom": 0, "magnetic_order": "none"}, "notes_on_the_results": {"notes": ["The basins leave out 4% of the cell, where the density is under 0.001 electrons per bohr³."]}, "run_times": {"this_property": ["Our DFT code, r²SCAN single point with Bader charges (42 atoms, 80 k-points): 19 s on 16 vCPUs (AMD EPYC)."]}}